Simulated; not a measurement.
{"formula": "C6H5NS4", "space_group": "P2_1/c", "property": "spin–orbit splittings at the band edges", "method": {"name": "r²SCAN with spin–orbit coupling", "program": "dft", "known_error": "In our tests on 11 semiconductors with no atom heavier than tellurium, r²SCAN's split-off energies were typically 5% under the measured ones (in Carrier and Wei, arXiv:cond-mat/0403409), while its gaps are usually too narrow, and its spin splittings have had only one test against measurement (Sakano et al., arXiv:1205.3005)."}, "notes": ["The bands, and so the gap, were made self-consistent with spin–orbit coupling, with no atom moved.", "The crystal has an inversion, which with time reversal keeps every level twofold, so no band's spins are split.", "Coordinates of k are in the reciprocal axes of the conventional cell.", "The remaining notes are on the crystal's structure and ground state.", "In a crystal of molecules, the gap in r²SCAN+rVV10 was typically 35 to 45% narrower than by G₀W₀ in our tests."], "structure": {"cell": {"a": 5.269, "b": 10.381, "c": 15.547, "beta": 94.53}, "sites": [["C", "4e", 0.0194, 0.0901, 0.2371], ["C", "4e", 0.054, 0.5804, 0.3481], ["C", "4e", 0.158, 0.6989, 0.5062], ["C", "4e", 0.2825, 0.6758, 0.9795], ["C", "4e", 0.3517, 0.0758, 0.7694], ["C", "4e", 0.4866, 0.1472, 0.4671], ["H", "4e", 0.0748, 0.7104, 0.5678], ["H", "4e", 0.1735, 0.1502, 0.2643], ["H", "4e", 0.1502, 0.5954, 0.9835], ["H", "4e", 0.2936, 0.6196, 0.513], ["H", "4e", 0.3339, 0.6806, 0.9125], ["N", "4e", 0.2983, 0.1266, 0.4261], ["S", "4e", 0.1048, 0.1526, 0.07], ["S", "4e", 0.1395, 0.4958, 0.1935], ["S", "4e", 0.3034, 0.027, 0.8732], ["S", "4e", 0.4253, 0.6813, 0.7509]], "relaxed_in": "r²SCAN+rVV10", "starting_structure": "a measured one from the Crystallography Open Database"}, "values": {"r²SCAN_gap_without_the_coupling_eV": 2.34, "r²SCAN_gap_with_the_coupling_eV": 2.34, "valence_top_at": "Γ", "conduction_bottom_at": "zone-boundary point k = (0.5, 0.5, −0.5)", "valence_spin_splitting_meV": 0, "valence_spin_splitting_coefficient_α_eV_Å": 0, "conduction_spin_splitting_meV": 0, "conduction_spin_splitting_coefficient_α_eV_Å": 0}, "ground_state": {"method": "r²SCAN+rVV10", "program": "dft", "energy_above_hull_meV_per_atom": 276, "magnetic_order": "none"}, "notes_on_the_results": {"notes": ["Without the coupling, neither edge is a threefold level that lies clear of the other bands, so no split-off energy is given.", "The remaining notes are on the crystal's structure and ground state.", "Its volume ends 8% smaller than in the measured structure from which it began. The calculation leaves out thermal and zero-point expansion."]}, "run_times": {"this_property": ["r²SCAN single point, 2 runs (64 atoms): 23 s (16 k-points) and 39 s (48 k-points) on 16 vCPUs (Intel Xeon).", "r²SCAN single point with band energies, 3 runs (64 atoms, 16 k-points): from 13 s (bands at 15 k-points) to 30 s (bands at 63 k-points) on 16 vCPUs (AMD EPYC), summing to 71 s.", "r²SCAN+SOC single point with band energies (64 atoms, 16 k-points, with a search for the band edges over many further k-points): 45 s on 16 vCPUs (AMD EPYC).", "Together these used 47 vCPU-minutes."]}}